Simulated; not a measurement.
{"formula": "La3AgN", "space_group": "Cmcm", "property": "Bader charges", "method": {"name": "r²SCAN+rVV10, with Bader's analysis of the density", "program": "our DFT code", "known_error": "In our tests on over 100 crystals, our DFT code's and VASP's mean charges of an element differed by 0.01 e in the median, and by about 0.3 e at most, in perchlorates, where our DFT code's match a calculation with all the electrons."}, "notes": ["Sites are numbered by element in the order of the structure's list, and are given only where an element's atoms differ by 0.05 e or more.", "A Bader charge is not an oxidation state: in a salt it's usually smaller, and in an alloy it also counts how the atoms share the space.", "Our own script averages the atoms' charges, and gives any maximum of the density on a bond between two like atoms of a non-metal or metalloid to those atoms.", "Electrons between the atoms, as in an electride, count as an atom's unless the density has a maximum there."], "caution": "The crystal's structure or ground state is in some doubt; see the notes after the results.", "structure": {"cell": {"a": 3.727, "b": 13.644, "c": 10.145}, "sites": [["La", "4c", 0, 0.0562, 0.25], ["La", "8f", 0, 0.3799, 0.0563], ["Ag", "4c", 0, 0.7481, 0.25], ["N", "4a", 0, 0, 0]], "relaxed_in": "r²SCAN+rVV10", "starting_structure": "a calculated one from the Alexandria database"}, "values": {"mean_charges_e": {"La": 1.11, "Ag": -1.51, "N": -1.82}, "charges_of_unlike_sites_e": {"La1": 0.93, "La2": 1.2}, "mean_basin_volumes_Å3": {"La": 26.3, "Ag": 34.6, "N": 15.3}}, "ground_state": {"method": "r²SCAN+rVV10", "program": "our DFT code", "energy_above_hull_meV_per_atom": 34, "magnetic_order": "none"}, "notes_on_the_results": {"notes": ["The remaining notes are on the crystal's structure and ground state.", "The crystal lies 34 meV per atom above another structure of this formula, one built by analogy with a form of La₃ZnN, in space group Pnma."]}, "run_times": {"this_property": ["Our DFT code, r²SCAN+rVV10 single point with Bader charges (10 atoms, 432 k-points): 20 s on 16 vCPUs (AMD EPYC)."]}}